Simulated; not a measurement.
{"formula": "Li3NiMn3O8", "space_group": "P-1", "property": "effective masses", "method": {"name": "r²SCAN+U without spin–orbit coupling or phonons, as the bare bands' conductivity masses, averaged over each edge's carriers at 300 K", "program": "The DFT code and BoltzTraP2 26.3.1", "known_error": "We have no test on magnets, whose masses depend strongly on the functional and the U."}, "notes": ["A carrier's mass is the harmonic mean over directions.", "The distance to the next band is the least at one k-point, among the states within 0.1 eV of the edge.", "A density-of-states mass is that of one band with both spins which would hold as many carriers.", "The moments are held in their order, which a real crystal may have lost at 300 K. Another order, even of nearly the same energy, can halve or double a heavy mass.", "These masses can depend strongly on the U, and with the same U two codes differed by a quarter in one of our tests. Real carriers in such a crystal may hop as small polarons, which are left out.", "Coordinates of k are in the reciprocal axes of the conventional cell.", "The remaining notes are on the crystal's structure and ground state.", "In our tests on oxides, the gap in r²SCAN with a U missed measured ones by 0.5 eV on average, and was about as often too wide as too narrow.", "r²SCAN+U can choose the wrong magnetic order, or give one to a crystal that really has none."], "caution": "Some of these results are doubtful; see the notes after them.", "values": {"electron_mass_mₑ": 1.2, "electron_masses_by_direction_mₑ": {"at 24° from the normal to the ab plane": 0.92, "at 4° from a": 1.4, "at 13° from [1−11]": 1.6}, "electron_density_of_states_mass_mₑ": 0.78, "effective_density_of_conduction_states_at_300_K_per_cm3": 1.7e+19, "conduction_bottom_at": "zone-boundary point k = (0, 0, 0.5)", "distance_to_the_next_conduction_band_of_its_spin_eV": 0.62, "distance_to_the_conduction_bottom_of_the_other_spin_eV": 0.83, "hole_mass_mₑ": 1.6, "hole_masses_by_direction_mₑ": {"at 20° from the normal to the ab plane": 0.8, "at 7° from a": 2.1, "at 11° from [01−1]": 4.8}, "hole_density_of_states_mass_mₑ": 1.2, "effective_density_of_valence_states_at_300_K_per_cm3": 3.4e+19, "valence_top_at": "Γ", "distance_to_the_next_valence_band_of_its_spin_eV": 1.42, "distance_to_the_valence_top_of_the_other_spin_eV": 0.45}, "structure": {"cell": {"a": 5.702, "b": 5.783, "c": 5.848, "alpha": 118.96, "beta": 118.75, "gamma": 90.41}, "sites": [["Li", "1a", 0, 0, 0], ["Li", "1d", 0.5, 0, 0], ["Li", "1g", 0, 0.5, 0.5], ["Ni", "1c", 0, 0.5, 0], ["Mn", "1b", 0, 0, 0.5], ["Mn", "1e", 0.5, 0.5, 0], ["Mn", "1f", 0.5, 0, 0.5], ["O", "2i", 0.2341, 0.2392, 0.9443], ["O", "2i", 0.2371, 0.2089, 0.4774], ["O", "2i", 0.243, 0.7763, 0.495], ["O", "2i", 0.2864, 0.7605, 0.0476]], "relaxed_in": "r²SCAN+U (U = 2.4 eV on Ni and 1.7 eV on Mn)", "starting_structure": "a calculated one from the Materials Project"}, "ground_state": {"method": "r²SCAN+U", "program": "dft", "energy_above_hull_meV_per_atom": 41, "magnetic_order": "ferrimagnetic", "kind_of_order_is_decided_in_this_method": false}, "notes_on_the_results": {"notes": ["The gap of these bands, 0.77 eV, is well under HSE06's, 2.00, but HSE06 can overstate the gaps of such compounds, so either may be the nearer.", "The remaining notes are on the crystal's structure and ground state.", "Learned potentials relaxed some other structures of this formula and put them higher, and DFT didn't calculate them, so one may still be lower.", "The magnetic order is undecided, since the lowest states are too close to rank with confidence.", "The gap depends on the order: in r²SCAN+U and on the same k-points, another state, with opposed spins and no net moment, has a gap that is 0.29 eV wider."]}, "run_times": {"this_property": ["r²SCAN+U single point with band energies, 5 runs (15 atoms, 280 k-points, spin-polarised): from 35 s (bands at 320 k-points) to 88 s (bands at 197 k-points) on 16 vCPUs (Intel Xeon), summing to 4.5 min.", "BoltzTraP2, band interpolation and Boltzmann transport (15 atoms, 4 bands, 716 irreducible k-points): 15 s on 4 vCPUs (Intel Xeon).", "Together these used 73 vCPU-minutes."]}}